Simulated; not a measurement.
{"formula": "Ca3HfZr2N6", "space_group": "C2/m", "property": "point defect", "of": {"defect": "N vacancy", "site": ["N", "4i", 0.1744, 0, 0.0638]}, "method": {"name": "DD-RSH-CAM supercell at one k-point, with the atoms held where r²SCAN left them after a search in PBEsol, and corrected for its size", "program": "VASP 6.6.1, with our DFT code for the band gap and the permittivities, and pydefect 0.10.1 for the correction", "known_error": "Seven anion vacancies' levels were 0.2 eV from measured ones on average."}, "caution": "Some of these results are doubtful; see the notes after them.", "values": {"stable_charges": null, "transition_levels": null}, "structure": {"cell": {"a": 14.691, "b": 3.3, "c": 6.767, "beta": 105.31}, "sites": [["Ca", "2a", 0, 0, 0], ["Ca", "4i", 0.3335, 0, 0.6664], ["Hf", "2c", 0, 0, 0.5], ["Zr", "4i", 0.3337, 0, 0.1672], ["N", "4i", 0.1578, 0, 0.6016], ["N", "4i", 0.1744, 0, 0.0638], ["N", "4i", 0.4927, 0, 0.2718]], "relaxed_in": "r²SCAN", "starting_structure": "a calculated one from the Alexandria database"}, "ground_state": {"method": "r²SCAN", "program": "our DFT code", "energy_above_hull_meV_per_atom": 1, "magnetic_order": "none"}, "notes_on_the_results": {"notes": ["Charges from +3 to +1 were calculated, in a supercell of 72 atoms whose images lie 9.9 Å apart. There, at one mean-value k-point, away from Γ, VASP relaxed seven defect structures with PBEsol, and then, with r²SCAN, the best at each charge that the defect held. A relaxation stops, often at its first step in the second functional, once it is predicted to gain under 4 meV more in the first or 8 meV in the second, and that gain is counted. One that runs out of steps may have up to 50 meV left. The size correction (after Kumagai and Oba) uses a static permittivity of 29 to 93 by axis. Of three sites it is on the one that is lowest at a charge of +3, by 0.01 and 0.02 eV in PBEsol. Its other charges were started only there, and on another site its levels may differ.", "VASP then ran DD-RSH-CAM on three of the defect's structures and on the perfect cell, with the atoms held. Those are the states that were stable in r²SCAN or might become so, and the hybrid hasn't tested any other charge. The valence-band top is the perfect cell's highest level, moved by r²SCAN's step from its k-point to the true top, and the gap of 1.5 eV is DD-RSH-CAM's by our DFT code. These values leave out spin–orbit coupling, which narrows the ground state's gap by 0.02 eV. DD-RSH-CAM's share of exact exchange falls from 100% at short range to 12% at long range, which is the inverse of the crystal's electronic permittivity, and is half way between at 0.3 Å. Where a band edge is made of d levels whose shell isn't full, DD-RSH-CAM's gap can be far too wide: by 1 to 3 eV in the monoxides from MnO to NiO (Liu et al., 2020, J. Phys.: Condens. Matter 32, 015502). In our tests it is 0.7 eV too wide in TiO₂, whose shell is empty, and in LiCoO₂, whose cobalt has no moment, it is 6.5 eV where HSE06 gives 4.2.", "Its levels in DD-RSH-CAM aren't settled, since at a charge of +1 a carrier has a wide orbital, which in so small a cell gains up to 0.2 eV too much by exchange with itself.", "Counting from the valence-band top, the study from r²SCAN's energies, in HSE06's gap of 1.4 eV, has (+3/+2) at 0.38 eV; (+2/+1) not settled; (+1/0) not settled. That puts (+3/+2) 1.03 eV below HSE06's conduction-band bottom. Not all of that study's levels are settled.", "These further numbers aren't settled. By DD-RSH-CAM's own states, at +3, +2 and +1, (+3/+2) lies 0.43 eV above the valence-band top, and (+2/+1) lies 0.09 eV below the conduction-band bottom. The energy of so spread an electron depends on the cell. At its one k-point, the perfect crystal's lowest empty level lies 0.36 eV above the conduction-band bottom, and the electron gains up to 0.22 eV by exchange with itself.", "The remaining notes are on the crystal's structure and ground state.", "At its size, the gap in r²SCAN is typically 20 to 40% too narrow, by our tests, and can be under half the real one."]}, "run_times": {"this_property": ["Our DFT code, r²SCAN DFPT permittivity and Born charges with their ground state (12 atoms, 160 k-points, further k-points of its own for the field's response): 66 s on 16 vCPUs (AMD EPYC).", "Our DFT code, RPA@r²SCAN dielectric matrix at one q-point with its ground state (12 atoms, 6 k-points, 660 empty bands, 150 eV screening cutoff): 10 s on 16 vCPUs (Intel Xeon).", "Our DFT code, DD-RSH-CAM single point (12 atoms, 96 k-points): 67 min on 16 vCPUs (Intel Xeon).", "Our DFT code, DD-RSH-CAM's screened stand-in single point with band energies (12 atoms, 96 k-points, bands at 2 k-points): 70 min on 16 vCPUs (Intel Xeon).", "Our DFT code, r²SCAN single point (12 atoms, 64 k-points): 11 s on 4 vCPUs (AMD EPYC).", "Our DFT code, HSE06 single point with band energies (12 atoms, 96 k-points, bands at 2 k-points): 52 min on 16 vCPUs (AMD EPYC).", "Our DFT code, r²SCAN single point with band energies (12 atoms, 135 k-points, bands at 4 k-points): 20 s on 4 vCPUs (Intel Xeon).", "Our DFT code, r²SCAN DFPT Γ-point phonons, permittivity and Born charges with their ground state (12 atoms, 160 k-points, further k-points of its own for the field's response): 89 s on 16 vCPUs (AMD EPYC).", "pydefect, finite-size charge corrections, 13 runs: 2 to 3 s each on 4 vCPUs, summing to 33 s.", "Its runs, timed or not, include those on the perfect crystal, and the semilocal search for the defect's structures."]}}